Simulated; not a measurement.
{"step": "CO* → C* + O*", "face": "PtSi(011)", "about": "Part of a network of reactions for the thermal atomic layer deposition of PtSi on itself. The slab was cut from the crystal at rev-vdW-DF2's lattice (a = 5.657, b = 3.626, c = 5.967 Å), and is 8.2 Å thick, with its lowest 50% of atoms held and Si outermost. In rev-vdW-DF2 it had the lowest surface energy of 37 endings of 9 low-index faces that aren't polar, each in its smallest cell, at chemical potentials midway between those of the film's equilibria with its two neighbouring solids. In rev-vdW-DF2's tests of this slab with Cl, CO and an adatom, a finer k-mesh than the energies' moved an energy of adsorption by up to 0.02 eV (1.4%), and more held layers by 0.11 eV (9.7%), where the percentages are of those energies' mean size.", "method": "Plane-wave PAW DFT in our DFT code. rev-vdW-DF2 made the structures and vibrations, from starts that learned potentials proposed, and r²SCAN+rVV10, optB88-vdW and RPBE are single points on those structures. optB88-vdW is close kin to rev-vdW-DF2, so their agreement shows little, and RPBE has no dispersion, so it binds large fragments too weakly. A star marks what is adsorbed. Each fragment is alone in its cell on a clean face, where a film that grows is crowded and rough. Energies are electronic, with no zero-point energy unless they say so. The slab is Pt48Si48, with its lowest 48 atoms held, in a cell of 1.58 nm² by 22.5 Å, with a dipole correction. Its k-mesh is 2×2 shifted for structures and 2×2 shifted for energies, which are extrapolated from a Gaussian smearing of 0.2 eV. Each energy had a search for lower electronic states. rev-vdW-DF2's also tested for a magnet, and the other methods have spin only where it found one. Wavenumbers are with the slab held still, so by the reduced mass the stretch of a bond to one of its atoms is too low, by up to about half where that atom is much the lighter. Reactants and products are each at their lowest found, and apart, from runs that aren't among those timed here. Free molecules and solids were relaxed in rev-vdW-DF2 too, in cells and meshes of their own, and each method has one cutoff for them and the slab. Atoms count as bonded within 1.22 times the sum of their covalent radii plus 0.1 Å, and hollows of different stacking aren't told apart.", "search": "The learned potential PET-MAD began 18 scans and 40 guesses with the bonds half made, and refined the lowest, which it also tried at 24 other places. Another learned potential climbed from 32 copies of the lowest tops. DFT tried 2 of the lowest paths, and a lower one may exist. Moves between sites and conformers are taken to be faster than the step. One calculator jumped between all these structures, which is the likely cause of any warning on its trajectory's energy.", "known_errors": ["Against 15 barriers of small molecules on Ru, Rh, Ir and NiAl, derived from measurements (three are those of functionals that match molecular beams, one of them RPBE), the mean absolute error was 0.41 eV (46% of the mean size) in rev-vdW-DF2, 0.50 (55%) in r²SCAN+rVV10, 0.35 (39%) in optB88-vdW and 0.16 (18%) in RPBE. On average rev-vdW-DF2 put the 7 from the gas 0.56 eV (77%) too low, the 5 splittings on the surface 0.29 eV (31%) too low and the 3 recombinations 0.28 eV (22%) too high. In rev-vdW-DF2, 29 differences between them of over 0.2 eV (0.87 on average) were 58% off, and 86% had the right sign. So rev-vdW-DF2 missed our pass mark (0.2 eV and 25%, with differences under 50% off and 85% right in sign). RPBE met it. Trends between faces are barely tested. No measured case had a halogen, a precursor or a large ligand, or was on Mo or a silicide.", "A random 162 steps were searched again on PET-MAD alone, about three times as hard and from another seed. In rev-vdW-DF2 its top was over 0.1 eV lower (about 14% of a typical barrier) in 24, and that much higher in 11. Only 10 of the lower ones were converged saddles that lead to the products, and those were at most 0.5 eV lower.", "As a test of the program alone, VASP made r²SCAN+rVV10 single points on the same structures for 1099 steps of smaller fragments without spin. Its barriers differed from our DFT code's by a mean 0.004 eV (0.6% of their mean size), and by at most 0.03."], "outcome": "The top is a saddle that was converged on DFT's forces, with a negative curvature along its mode. DFT relaxations from its two sides gave the structures before and after it. Those could stop at 0.05 eV/Å, so either may be a shelf and no true minimum.", "top_above_the_reactants_eV": {"rev-vdW-DF2": 2.24, "r²SCAN+rVV10": 2.41, "optB88-vdW": 2.19, "RPBE": 2.52, "range": "0.33 eV, 14% of their mean size (0.22 eV without RPBE)"}, "top_above_the_free_molecule_eV": {"rev-vdW-DF2": 1.6, "r²SCAN+rVV10": 1.63, "optB88-vdW": 1.58, "RPBE": 2.17, "range": "0.59 eV, 34% of their mean size (0.05 eV without RPBE)", "signs": "agree"}, "reaction_energy_eV": {"rev-vdW-DF2": 0.87, "r²SCAN+rVV10": 0.71, "optB88-vdW": 0.82, "RPBE": 1.08, "range": "0.37 eV, 43% of their mean size (0.16 eV without RPBE)", "signs": "agree"}, "rates": {"about": "By transition-state theory, at kT/h over the highest in free energy of the top and the two sides, with no tunnelling, diffusion or count of equivalent paths. Where two fragments meet, a constant is per site, and is to be multiplied by both coverages. The adsorbate's atoms vibrate harmonically on a rigid slab, with imaginary modes and those under 50 cm⁻¹ raised to that, which understates the entropy of what is loosely bound.", "°C": [200, 300, 400], "forward": {"rev-vdW-DF2_zero_point_change_to_the_top_eV": -0.05, "rev-vdW-DF2_prefactor_over_the_top_at_300_°C_per_s": "5.1e+11", "log10_rate_constant_per_s": {"rev-vdW-DF2": [-11.6, -7.5, -4.7], "r²SCAN+rVV10": [-13.4, -9.0, -6.0], "optB88-vdW": [-11.1, -7.1, -4.3], "RPBE": [-14.6, -10.0, -6.7], "range": [3.5, 2.9, 2.4], "range_without_RPBE": [2.3, 1.9, 1.7]}}, "backward": {"rev-vdW-DF2_zero_point_change_to_the_top_eV": -0.03, "rev-vdW-DF2_prefactor_over_the_top_at_300_°C_per_s": "1.1e+13", "log10_rate_constant_per_s": {"rev-vdW-DF2": [-1.2, 1.3, 3.1], "r²SCAN+rVV10": [-4.8, -1.6, 0.6], "optB88-vdW": [-1.2, 1.3, 3.1], "RPBE": [-2.0, 0.7, 2.6], "range": [3.6, 2.9, 2.5], "range_without_RPBE": [3.6, 2.9, 2.5]}}, "from_the_gas": {"about": "Of an ideal gas that is trapped at every collision, and then either leaves or takes this step, on 15 sites a nm².", "collisions_per_site_and_s_at_10_Pa": [15000.0, 14000.0, 13000.0], "log10_chance_per_collision": {"rev-vdW-DF2": [-20.8, -17.8, -15.6], "r²SCAN+rVV10": [-21.1, -18.0, -15.8], "optB88-vdW": [-20.6, -17.6, -15.4], "RPBE": [-26.9, -22.8, -19.9], "range": [6.3, 5.2, 4.5], "range_without_RPBE": [0.5, 0.4, 0.4]}}}, "in_rev-vdW-DF2": {"apart": {"CO*": "C to 1 Si", "C*": "C to 2 Pt and 2 Si", "O*": "O to 2 Si"}, "along_the_path": {"before": {"eV_against_the_top_on_the_structures_mesh": -0.99, "parting_C1–O2_Å": 1.38, "bonded": "C to 2 Pt and 2 Si; O to 1 Si"}, "top": {"eV_against_the_top_on_the_structures_mesh": 0.0, "parting_C1–O2_Å": 2.2, "bonded": "C to 2 Pt and 1 Si; O to 1 Si"}, "after": {"eV_against_the_top_on_the_structures_mesh": -0.62, "parting_C1–O2_Å": 3.66, "bonded": "C to 2 Pt and 1 Si; O to 1 Si"}}, "at_the_top": {"bonds_to_the_slab_Å": {"C1–Si(s)": [1.85], "C1–Pt(s)": [2.02, 2.08], "O2–Si(s)": [1.6]}, "bader_charge_e": -2.07, "bader_charges_e": {"C1": -0.82, "O2": -1.24}, "work_function_eV": {"clean": 5.07, "with_it": 5.39}, "d_band_centre_of_the_bonded_atoms_when_clean_eV": -3.4, "largest_move_of_a_slab_atom_Å": 1.12, "wavenumbers_cm-1": "335i 149 208 403 735 774", "structure_Å": "C1 0.00 0.00 0.07; O2 1.43 1.02 1.40; Pt(s) -0.34 1.50 -1.25; Pt(s) 1.65 -0.56 -1.06; Si(s) -0.76 -1.49 0.87; Si(s) 1.78 1.78 0.04"}}, "notes": ["No barrier was sought between the gas and its adsorbed state."], "notes_on_the_results": {"doubts": ["O* moves an atom of the slab by 1.6 Å, so it doesn't simply lie on the face as that was cut.", "The top moves an atom of the slab by 1.12 Å, so it doesn't simply lie on the face as that was cut."]}, "run_times": ["a search for a fragment's poses with the learned potential PET-MAD (98 atoms): 228 s on 16 vCPUs (AMD EPYC).", "a search for a step's saddles with the learned potential PET-MAD (98 atoms): 416 s on 16 vCPUs (AMD EPYC).", "rev-vdW-DF2 search for a saddle and its ends in our DFT code, with the learned potential PET-MAD choosing the steps (98 atoms): 2,560 s on 16 vCPUs (Intel Xeon).", "rev-vdW-DF2 relaxation of a slab in our DFT code (96 atoms): 43 s on 16 vCPUs (AMD EPYC).", "rev-vdW-DF2 single point on a slab in our DFT code, with a search for lower electronic states, 3 runs (96 to 98 atoms): 43 to 1,465 s each on 16 vCPUs (AMD EPYC, Intel Xeon).", "r²SCAN+rVV10 single point on a slab in our DFT code, with a search for lower electronic states, 2 runs (96 to 98 atoms): 189 to 204 s each on 16 vCPUs (AMD EPYC).", "optB88-vdW single point on a slab in our DFT code, with a search for lower electronic states, 2 runs (96 to 98 atoms): 46 to 54 s each on 16 vCPUs (AMD EPYC).", "RPBE single point on a slab in our DFT code, with a search for lower electronic states, 2 runs (96 to 98 atoms): 24 to 36 s each on 16 vCPUs (AMD EPYC).", "searches for saddles and their ends with a learned potential, and not DFT (98 atoms): 6 s on one shared H100.", "rev-vdW-DF2 force constants of an adsorbate by finite differences in our DFT code (98 atoms): 473 s on 16 vCPUs (Intel Xeon)."]}